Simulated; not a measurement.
{"formula": "Ti2Cr4Zn3C3", "space_group": "C2/c", "property": "orbital make-up of the electronic states", "method": {"name": "r²SCAN, with Löwdin's projections of the states", "program": "our DFT code", "known_error": "In our tests on 61 crystals, our DFT code and VASP agreed within 0.05 eV on a centre and 1 point on a share nine times in ten, but another choice of orbitals often changes a share by 10 to 60% of itself, and typically moves a centre by 0.1 eV, or by 0.3 for an early metal's d and 0.7 for a metal's p."}, "notes": ["Our DFT code projects the states on free atoms' orbitals, made orthogonal by Löwdin's method, and our own script averages over energy, so counts and shares are approximate.", "A shell's centre is the mean energy of the middle 80% of its filled states, over all its element's atoms, and its marks are the means around their 10% and 90% points. Its count includes its share of the bonds, so a formally empty shell has one too.", "In our tests against measurement (in arXiv:1505.05245 and arXiv:2007.11150), r²SCAN put the d states of Zn and Cd 1.6 to 3.2 eV too high.", "Energies are from the Fermi level, and states are counted down to −17 eV. A shell may have gaps between its marks, so its centre is a mean and needn't be a level. Weight in a distant band can pull a mark far out, and the centre too.", "Densities of states are of both spins, and are converged to about 5%, except beside narrow peaks and in dips. Those at the Fermi level are averaged over about 0.1 eV, so beside a steep edge they take in its tail.", "The rest of the states lies in shells that aren't named, such as most elements' outer s, or in no orbital, as between the atoms. Most metals' empty p shells aren't projected on, so their neighbours' counts and shares take in part of that weight.", "The remaining notes are on the crystal's structure and ground state.", "r²SCAN puts the magnetic metals Cr, Fe and Co too low in energy beside many of their compounds, so one that has been made can seem unstable, most of all where that element is among its competing phases.", "r²SCAN can give a metal moments that are too large, or that the real one lacks, and can choose the wrong order."], "structure": {"cell": {"a": 8.82, "b": 5.091, "c": 13.13, "beta": 103.1}, "sites": [["Ti", "8f", 0.0476, 0.081, 0.9006], ["Cr", "8f", 0.1094, 0.4125, 0.0774], ["Cr", "8f", 0.226, 0.4186, 0.4226], ["Zn", "4e", 0, 0.459, 0.25], ["Zn", "8f", 0.2291, 0.1448, 0.2509], ["C", "4c", 0.25, 0.25, 0], ["C", "8f", 0.0826, 0.2479, 0.5]], "relaxed_in": "r²SCAN", "starting_structure": "a calculated one from the Open Quantum Materials Database"}, "values": {"filled_shells": {"Ti 3d": {"electrons_per_atom": 2.8, "centre_eV": -2.36, "lower_mark_eV": -6.8, "upper_mark_eV": -0.4}, "Cr 3d": {"electrons_per_atom": 5.2, "centre_eV": -2.34, "lower_mark_eV": -6.1, "upper_mark_eV": -0.4}, "Zn 3d": {"electrons_per_atom": 9.9, "centre_eV": -7.12, "lower_mark_eV": -7.6, "upper_mark_eV": -6.7}, "C 2p": {"electrons_per_atom": 3.3, "centre_eV": -4.36, "lower_mark_eV": -6.0, "upper_mark_eV": -2.4}}, "states_at_the_fermi_level_per_eV_per_atom": 0.27, "mean_states_per_eV_per_atom_in_ranges_from_the_fermi_level": {"−1.5 to 0 eV": 0.73, "−0.3 to 0 eV": 0.59, "0 to 0.3 eV": 0.28, "0 to 1.5 eV": 0.59}, "shares_at_the_fermi_level_percent": {"Cr 3d": 59, "Ti 3d": 20, "C 2p": 6, "Zn 3d": 1, "the rest": 14}, "states_at_the_fermi_level_per_eV_per_atom_of_its_element": {"Ti 3d": 0.33, "Cr 3d": 0.48, "Zn 3d": 0.011, "C 2p": 0.067}}, "ground_state": {"method": "r²SCAN", "program": "our DFT code", "energy_above_hull_meV_per_atom": 85, "magnetic_order": "antiferromagnetic"}, "notes_on_the_results": {"notes": ["Within 1.5 eV of the Fermi level the density of states, per eV and atom and averaged over about 0.1 eV, is highest (0.88) at +1.20 eV. Within 1.5 eV of the Fermi level it is lowest (0.24) at +0.35 eV."]}, "run_times": {"this_property": ["Our DFT code, r²SCAN single point with density of states (24 atoms, 8×8×8 k-mesh, 15×15×15 k-mesh for the density of states, spin-polarised): 16 min on 16 vCPUs (AMD EPYC)."]}}